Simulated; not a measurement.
{"formula": "V3CoRu2", "space_group": "Cmmm", "property": "magnetic ground state among collinear orders", "method": {"name": "r²SCAN", "program": "dft", "known_error": "On metals of V to Ni other than oxides and halides in our tests, it told rightly whether a magnet has a net moment or is an antiferromagnet in 82 of 96, made strong magnets' net moments 14% too large on average, and gave moments to 13 of 22 that have no magnetic order. Its competing phases and elements may have used any of our builds. Put on one zero, their energies agreed within 0.13 meV per atom in nine of ten, but about one magnetic run in fifty ended in another state."}, "notes": ["The moments are spins alone, and a site's is that within a sphere whose radius is about 0.4 of its atom's shortest bond.", "A label such as V1 counts that element's sites, in the structure's order.", "r²SCAN puts the magnetic metals Cr, Fe and Co too low in energy beside many of their compounds, so one that has been made can seem unstable, most of all where that element is among its competing phases.", "Plain r²SCAN's moments in the antiferromagnetic metals that we tested were about right where the measured ones are large, but 1 to 2 μB too high where those are about 2 μB or less. Plain r²SCAN also gives moments, small or large, to many metals that have no magnetic order."], "caution": "Some of these results are doubtful; see the notes after them.", "structure": {"cell": {"a": 4.193, "b": 12.597, "c": 5.903}, "sites": [["V", "4k", 0, 0, 0.2477], ["V", "8n", 0, 0.3298, 0.2398], ["Co", "4i", 0, 0.1638, 0], ["Ru", "2b", 0.5, 0, 0], ["Ru", "2c", 0.5, 0, 0.5], ["Ru", "4j", 0, 0.166, 0.5]], "relaxed_in": "r²SCAN", "starting_structure": "a calculated one from the Alexandria database"}, "values": {"magnetic_order": "antiferromagnetic", "kind_of_order_is_decided_in_this_method": true, "net_moment_μB_per_formula_unit": 0.0, "site_moments_μB": {"V1": [0.5, -0.5], "V2": [0.85, -0.85], "Co": [1.67, -1.67], "Ru1": [0.12, -0.12]}, "list_of_orders": [{"order": "the ground state's order (spins opposed in none of the Co–V2 pairs at 2.51 Å, none at 2.53 Å and all of the V1–V1 pairs at 2.99 Å)", "energy_meV_per_magnetic_atom": -5.1}, {"order": "parallel spins", "energy_meV_per_magnetic_atom": 0}, {"order": "spins opposed in half of the Co–V2 pairs at 2.51 Å and none at 2.53 Å (0.4 to 0.8 μB on only 2/3 of the V)", "energy_meV_per_magnetic_atom": 18.1}, {"order": "spins opposed in all of the Co–V2 pairs at 2.51 Å, none at 2.53 Å and none of the V1–V1 pairs at 2.99 Å (0.4 to 0.6 μB on V)", "energy_meV_per_magnetic_atom": 26}]}, "ground_state": {"method": "r²SCAN", "program": "dft", "energy_above_hull_meV_per_atom": 30}, "notes_on_the_results": {"notes": ["By their coarse meshes of k-points, the list's energies can be several meV off.", "Spins are parallel out to 2.92 Å, and opposed in all of the V1–V1 pairs at 2.98 Å and in none of the V1–V2 pairs at 3.00 Å. The spins form (001) layers 1.4 to 3.0 Å apart, three up and three down.", "This is the lowest state found from 62 collinear starts. The list's distances and energies, per V or Co atom, are from rougher runs with fewer k-points, on the structure relaxed from parallel spins. With the two compared states relaxed and with the full k-points, this state lies 5.6 meV per V or Co atom below parallel spins. The list leaves out further states, from +20 up."]}}